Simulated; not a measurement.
{"formula": "CaHfO3", "space_group": "R-3", "property": "Seebeck coefficient against doping and temperature", "of": {"carriers": "electrons"}, "method": {"name": "Boltzmann equation at a constant relaxation time, on HSE06's bands with spin–orbit coupling, as our own script fitted them to its levels and r²SCAN's", "program": "The DFT code and BoltzTraP2 26.3.1", "known_error": "In our only tests with gaps over 1 eV in r²SCAN, on three oxides and TiCoSb, whose gaps reach 2.2 eV, it fell short of all 14 measured coefficients, typically by a third."}, "notes": ["BoltzTraP2 interpolated the bands from 169 k-points that symmetry leaves distinct, and misses further points near the edges by about 4 meV.", "Each mass is that of one parabolic band with as many electrons and the same conductivity or Seebeck coefficient.", "The values without an axis are for grains of all orientations side by side.", "While one sign of carrier conducts, the coefficient depends on how the relaxation time changes with energy, and not on its length. The second set of values has scattering in proportion to the density of states, which in doped crystals missed measurements by more, nearly always falling short, and sometimes had the wrong sign.", "Doping only moves the Fermi level in the static crystal's bands, which is crude at 10²¹ per cm³. Phonon drag and polarons are left out, and whether the crystal can be so doped or so heated isn't calculated.", "The remaining notes are on the crystal's structure and ground state.", "The gap in r²SCAN is typically 20 to 30% too narrow, by our tests."], "caution": "The crystal's structure or ground state is in some doubt; see the notes after the results.", "structure": {"cell": {"a": 5.541, "c": 15.222}, "sites": [["Ca", "6c", 0, 0, 0.1382], ["Hf", "6c", 0, 0, 0.3495], ["O", "18f", 0.0204, 0.3912, 0.9235]], "relaxed_in": "r²SCAN", "starting_structure": "a calculated one from the Open Quantum Materials Database"}, "values": {"net_doping_per_cm3": [1e+18, 1e+19, 1e+20, 1e+21], "seebeck_coefficient_microvolt_per_K": {"300 K": [-401, -211, -72, -93], "600 K": [-528, -335, -184, -146], "900 K": [-675, -479, -302, -190]}, "seebeck_coefficient_with_scattering_by_density_of_states_microvolt_per_K": {"300 K": [-350, -166, -39, 104], "600 K": [-451, -257, -91, 36], "900 K": [-547, -350, -165, -14]}, "seebeck_coefficient_by_axis_microvolt_per_K": {"a": {"300 K": [-401, -211, -72, -103], "600 K": [-532, -339, -191, -157], "900 K": [-685, -489, -313, -199]}, "c": {"300 K": [-402, -211, -71, -63], "600 K": [-519, -326, -168, -114], "900 K": [-650, -453, -275, -163]}}, "conductivity_over_relaxation_time_1e18_per_ohm_m_s": {"300 K": [0.056, 0.55, 5.1, 21], "600 K": [0.045, 0.44, 3.7, 18], "900 K": [0.026, 0.26, 2.3, 16]}, "conductivity_over_relaxation_time_by_axis_1e18_per_ohm_m_s": {"a": {"300 K": [0.057, 0.57, 5.2, 24], "600 K": [0.046, 0.46, 3.8, 21], "900 K": [0.028, 0.28, 2.5, 18]}, "c": {"300 K": [0.053, 0.52, 4.8, 17], "600 K": [0.042, 0.41, 3.3, 14], "900 K": [0.022, 0.22, 1.9, 11]}}, "fermi_level_above_the_conduction_band_bottom_eV": {"300 K": [-0.06, 0.01, 0.15, 0.31], "600 K": [-0.18, -0.05, 0.09, 0.26], "900 K": [-0.37, -0.19, 0.0, 0.2]}, "conductivity_mass_in_electron_masses": {"300 K": [0.5, 0.51, 0.56, 1.3], "600 K": [0.63, 0.64, 0.77, 1.5], "900 K": [1.1, 1.1, 1.2, 1.8]}, "seebeck_mass_in_electron_masses": {"300 K": [0.49, 0.49, 0.53, 3.3], "600 K": [0.65, 0.67, 0.9, 2.9], "900 K": [1.4, 1.4, 1.6, 2.9]}, "highest_power_factor_over_relaxation_time_1e10_W_per_m_K2_s": {"300 K": 18, "600 K": 39, "900 K": 56}, "doping_at_that_power_factor_per_cm3": {"300 K": 1e+21, "600 K": 1e+21, "900 K": 1e+21}, "seebeck_coefficient_at_that_power_factor_microvolt_per_K": {"300 K": -93, "600 K": -146, "900 K": -190}, "with_a_coefficient_of_at_least_100_microvolt_per_K": {"highest_power_factor_over_relaxation_time_1e10_W_per_m_K2_s": {"300 K": 2.8}, "doping_at_that_power_factor_per_cm3": {"300 K": 3e+19}, "seebeck_coefficient_at_that_power_factor_microvolt_per_K": {"300 K": -129}}, "gap_of_these_bands_eV": 6.66}, "ground_state": {"method": "r²SCAN", "program": "dft", "energy_above_hull_meV_per_atom": 31, "magnetic_order": "none"}, "notes_on_the_results": {"notes": ["The bands are r²SCAN's, corrected by a fit to HSE06's own levels at 40 k-points. Near the edges the fit misses a point that is left out of it by about 2 meV, on average.", "The bands have a gap of 6.66 eV, against a gap of 5.64 eV in r²SCAN with spin–orbit coupling.", "Within 0.3 eV of their bottom, the conduction bands have minima at Γ (one valley).", "The highest power factor is sought among the dopings of 10¹⁷ to 10²¹ per cm³ that give the coefficient the carriers' own sign, and leave the Fermi level within 0.5 eV of the gap. At 300, 600 and 900 K it is still rising at one of those limits. At 300 K its coefficient is under 100 μV/K in size, so the carriers' own conduction of heat would leave a poor thermoelectric.", "The remaining notes are on the crystal's structure and ground state.", "The crystal lies 31 meV per atom above another structure of this formula, one from the Materials Project in space group Pnma."]}, "run_times": {"this_property": ["r²SCAN+SOC single point with band energies, 5 runs (10 atoms, 4×4×4 k-mesh): from 8 s (bands at 12 k-points) to 19 s (bands at 74 k-points) on 16 vCPUs (AMD EPYC), summing to 66 s.", "r²SCAN+SOC single point with band energies, 2 runs (10 atoms, 4×4×4 k-mesh): 13 s (bands at 3 k-points) and 14 s (bands at 6 k-points) on 4 vCPUs (AMD EPYC).", "Gaussian-process model of a hybrid's correction to the bands, 3 runs: 1 to 2 s each on 4 vCPUs (AMD EPYC), summing to 4 s.", "HSE06+SOC single point with band energies, 2 runs (10 atoms, 3×3×3 k-mesh, light settings): 74 s (bands at 19 k-points) and 74 s (bands at 15 k-points) on 16 vCPUs (AMD EPYC).", "BoltzTraP2, band interpolation and Boltzmann transport (10 atoms, 11 bands, 169 irreducible k-points): 7 s on 4 vCPUs (AMD EPYC).", "BoltzTraP2, band interpolation and search for valleys (10 atoms, 11 bands, 169 irreducible k-points): 3 s on 4 vCPUs (AMD EPYC).", "Together these used 60 vCPU-minutes."]}}